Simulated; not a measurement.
{"formula": "LaGaOS2", "space_group": "Pbcm", "property": "Bader charges", "method": {"name": "r²SCAN, with Bader's analysis of the density", "program": "our DFT code", "known_error": "In our tests on over 100 crystals, our DFT code's and VASP's mean charges of an element differed by 0.01 e in the median, and by about 0.3 e at most, in perchlorates, where our DFT code's match a calculation with all the electrons."}, "notes": ["A Bader charge is not an oxidation state: in a salt it's usually smaller, and in an alloy it also counts how the atoms share the space.", "Our own script averages the atoms' charges, and gives any maximum of the density on a bond between two like atoms of a non-metal or metalloid to those atoms.", "The remaining notes are on the crystal's structure and ground state.", "A real form can lie above another if it is made at high pressure or temperature. DFT can also misrank two forms, as r²SCAN puts rutile above anatase, and hcp Co above bcc.", "The gap in r²SCAN is typically 20 to 30% too narrow, by our tests."], "structure": {"cell": {"a": 5.791, "b": 11.51, "c": 5.574}, "sites": [["La", "4d", 0.1501, 0.1075, 0.25], ["Ga", "4d", 0.4815, 0.8351, 0.25], ["O", "4c", 0.3758, 0.25, 0], ["S", "4d", 0.0999, 0.8452, 0.25], ["S", "4d", 0.3427, 0.5096, 0.25]], "relaxed_in": "r²SCAN", "starting_structure": "a calculated one from the Materials Project"}, "values": {"mean_charges_e": {"La": 2.03, "Ga": 1.6, "O": -1.34, "S": -1.14}, "mean_basin_volumes_Å3": {"La": 19.7, "Ga": 10.0, "O": 12.7, "S": 25.2}}, "ground_state": {"method": "r²SCAN", "program": "our DFT code", "energy_above_hull_meV_per_atom": 13, "magnetic_order": "none"}, "notes_on_the_results": {"notes": ["The remaining notes are on the crystal's structure and ground state.", "The crystal lies 13 meV per atom above another structure of this formula, one built by analogy with a form of LaGaOSe₂, in space group Pca2_1."]}, "run_times": {"this_property": ["Our DFT code, r²SCAN single point with Bader charges (20 atoms, 100 k-points): 33 s on 4 vCPUs (AMD EPYC)."]}}